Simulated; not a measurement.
{"formula": "K3Na2TlCl6", "space_group": "C2/m", "property": "spin–orbit splittings at the band edges", "method": {"name": "r²SCAN with spin–orbit coupling", "program": "dft", "known_error": "In our tests on 11 semiconductors with no atom heavier than tellurium, r²SCAN's split-off energies were typically 5% under the measured ones (in Carrier and Wei, arXiv:cond-mat/0403409), while its gaps are usually too narrow, and its spin splittings have had only one test against measurement (Sakano et al., arXiv:1205.3005)."}, "notes": ["The bands, and so the gap, were made self-consistent with spin–orbit coupling, with no atom moved.", "The crystal has an inversion, which with time reversal keeps every level twofold, so no band's spins are split.", "Coordinates of k are in the reciprocal axes of the conventional cell.", "The remaining notes are on the crystal's structure and ground state.", "Without spin–orbit coupling, the gap in r²SCAN+rVV10 of a halide of Tl or Pb is typically about 10% too narrow.", "With spin–orbit coupling a gap in r²SCAN+rVV10 is usually too narrow, so it needn't be nearer the real one than the gap without."], "structure": {"cell": {"a": 18.53, "b": 4.27, "c": 8.62, "beta": 102.38}, "sites": [["K", "2a", 0, 0, 0], ["K", "4i", 0.3384, 0, 0.6649], ["Na", "4i", 0.328, 0, 0.1565], ["Tl", "2c", 0, 0, 0.5], ["Cl", "4i", 0.1716, 0, 0.6098], ["Cl", "4i", 0.1721, 0, 0.0729], ["Cl", "4i", 0.4873, 0, 0.2352]], "relaxed_in": "r²SCAN+rVV10", "starting_structure": "a calculated one from the Alexandria database"}, "values": {"r²SCAN_gap_without_the_coupling_eV": 4.44, "r²SCAN_gap_with_the_coupling_eV": 4.18, "valence_top_at": "zone-boundary point k = (0, 0, 0.5)", "conduction_bottom_at": "zone-boundary point k = (1, 0, −0.5)", "valence_spin_splitting_meV": 0, "valence_spin_splitting_coefficient_α_eV_Å": 0, "conduction_spin_splitting_meV": 0, "conduction_spin_splitting_coefficient_α_eV_Å": 0}, "ground_state": {"method": "r²SCAN+rVV10", "program": "dft", "energy_above_hull_meV_per_atom": 34, "magnetic_order": "none"}, "notes_on_the_results": {"notes": ["Without the coupling, neither edge is a threefold level that lies clear of the other bands, so no split-off energy is given."]}, "run_times": {"this_property": ["r²SCAN single point, 2 runs (12 atoms): 17 s (36 k-points) and 38 s (135 k-points) on 4 vCPUs (Intel Xeon).", "r²SCAN single point with band energies (12 atoms, 36 k-points, bands at 66 k-points): 15 s on 16 vCPUs (Intel Xeon).", "r²SCAN single point with band energies (12 atoms, 36 k-points, bands at 10 k-points): 22 s on 4 vCPUs (Intel Xeon).", "r²SCAN+SOC single point with band energies (12 atoms, 36 k-points, with a search for the band edges over many further k-points): 7 s on 16 vCPUs (AMD EPYC).", "Together these used 11 vCPU-minutes."]}}